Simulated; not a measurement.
{"formula": "HgCdSe2", "space_group": "Cm", "property": "Pockels effect", "method": {"name": "r²SCAN perturbation theory for χ⁽²⁾, the Raman tensors and the Born charges, and r²SCAN+rVV10 finite displacements for the vibrations at Γ, in a clamped cell at 0 K and at low optical frequency", "program": "The DFT code, with our own scripts for combining those by Veithen, Gonze and Ghosez's formula", "known_error": "The error of these figures isn't known, since our tests against measurement counted no such run."}, "notes": ["The remaining notes are on the crystal's structure and ground state.", "With spin–orbit coupling a gap in r²SCAN+rVV10 is usually too narrow, so it needn't be nearer the real one than the gap without."], "caution": "Some of these results are doubtful; see the notes after them.", "values": {"largest_r_pm_per_V": null, "largest_n3r_pm_per_V": null, "largest_n3r_over_the_permittivity_along_the_field_pm_per_V": null}, "structure": {"cell": {"a": 14.368, "b": 4.334, "c": 7.486, "beta": 100.07}, "sites": [["Hg", "2a", 0, 0, 0], ["Hg", "2a", 0.2498, 0, 0.747], ["Cd", "2a", 0.5001, 0, 0.4979], ["Cd", "2a", 0.7504, 0, 0.2469], ["Se", "2a", 0.1885, 0, 0.0624], ["Se", "2a", 0.4379, 0, 0.8098], ["Se", "2a", 0.6865, 0, 0.5573], ["Se", "2a", 0.9371, 0, 0.3139]], "relaxed_in": "r²SCAN+rVV10", "starting_structure": "a calculated one from the Alexandria database"}, "ground_state": {"method": "r²SCAN+rVV10", "program": "dft", "energy_above_hull_meV_per_atom": 17, "magnetic_order": "none"}, "notes_on_the_results": {"notes": ["This run failed a check, so its figures are only in these notes, as calculated, and aren't given as values. In r²SCAN+rVV10 the gap is only 0.14 eV, under our limit of 0.3 eV, below which a response of third order may be far off. In r²SCAN+rVV10 the least direct gap is only 0.14 eV, under our limit of 0.7 eV, below which a response of third order depends strongly on the gap, and may not be converged. In r²SCAN+rVV10 the least direct gap is only 0.14 eV, under our limit of 0.3 eV, below which the response to a field may not be converged.", "The electrons' response keeps r²SCAN's own gap, which is about 0.2 eV on its k-mesh, though a mesh can miss the band edges. The cell is clamped, as above its acoustic resonances, so the part that a piezoelectric strain adds is left out.", "r in pm/V, with its electrons' and its ions' parts in brackets, and x along a, y along b and z normal to both: r₁₁ = −12.8 (−9.75, −3.01), r₄₂ = +11.3 (+8.04, +3.22), r₃₃ = −9.44 (−8.33, −1.11), r₂₃ = +9.10 (+7.72, +1.37), r₃₁ = +9.07 (+6.99, +2.08), r₅₃ = +7.57 (+6.97, +0.60), and the other independent entries are smaller.", "The largest coefficient for any polarisation of the light and direction of the field is 17.8 pm/V, for light polarised at θ = 26° from z and φ = 180° from x, and a field at θ = 34° from z and φ = 180° from x. The clamped permittivity along that field is 16.6.", "Of that coefficient, taken as positive, the electrons give +15.5 pm/V and the ions +2.28. The ions' largest parts come from the vibrations at 37 cm⁻¹ (+1.02 pm/V, with its kinetic energy 52% on Hg, 29% on Cd and 18% on Se) and 147 cm⁻¹ (+0.78 pm/V, with 65% on Se and 29% on Cd).", "The electrons' refractive index n at low frequency is 3.191 for light polarised at θ = 32° from z and φ = 0° from x; 3.200 at θ = 58° from z and φ = 180° from x; 3.255 along b (x lies along a, and z is normal to a and b). A field E changes the refractive index n by −n³rE/2.", "The product n³r reaches 581 pm/V, for about the same light and field as r.", "The ratio of n³r to the clamped permittivity along the field reaches 35.1 pm/V, for about the same light and field as r.", "Spin–orbit coupling, which this response leaves out, closes the crystal's calculated gap, and if it closes the real one these values don't hold.", "The remaining notes are on the crystal's structure and ground state.", "In r²SCAN+rVV10, a gap as narrow as this crystal's is often half the real one, or less."]}, "run_times": {"this_property": ["r²SCAN DFPT Raman tensors and χ⁽²⁾ with their ground state (8 atoms, 108 k-points, 726-point k-mesh for the density and further k-points of its own for the field's response): 43 min on 16 vCPUs (AMD EPYC).", "r²SCAN+rVV10 finite-difference Γ-point phonons with their ground state (8 atoms, 200 k-points): 4.3 min on 16 vCPUs (AMD EPYC).", "r²SCAN DFPT permittivity and Born charges with their ground state (8 atoms, 200 k-points, 864-point k-mesh for the density and further k-points of its own for the field's response): 2.0 min on 16 vCPUs (AMD EPYC).", "Together these used 13 vCPU-hours."]}}